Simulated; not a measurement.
{"formula": "HfRhPt", "space_group": "P6_3/mmc", "property": "optical response and colour of a metal", "method": {"name": "r²SCAN", "program": "dft", "known_error": "In our tests on 21 metals, its reflectance near 633 nm missed the measured one by 4 percentage points in the median, but by 19 to 28 in copper, TiN and AuAl₂, and in an earlier test by 38 in VN."}, "notes": ["The spectrum is that of independent particles, without local fields or spin–orbit coupling. The free electrons' damping isn't calculated, but taken as 0.1 eV. The transitions between bands are smeared by 0.1 eV, and their lifetimes, which would smooth peaks and dips, are left out.", "A reflectance is a flat surface's at normal incidence, and the colour is that of its mirror reflection in daylight. They and ε are means over polarisations. The film is free-standing and has that mean ε, and the sunlight is AM1.5G. The sphere is far smaller than the wavelength, and a value for a range is a mean over photon energy.", "The lowest plasmon is taken as the first energy at which ε₁ rises through zero with an ε₂ under 2, or under 5 if that zero is sharp. The strongest peak of energy loss can lie far higher. Over 8 eV ε₁ often grazes zero, so the plasmon can be many eV wide, and another zero could have counted. Its energy hasn't been tested against measurement."], "structure": {"cell": {"a": 4.525, "c": 5.504}, "sites": [["Hf", "2c", "1/3", "2/3", 0.25], ["Rh", "2d", "1/3", "2/3", 0.75], ["Pt", "2a", 0, 0, 0]], "relaxed_in": "r²SCAN", "starting_structure": "a calculated one from the Alexandria database"}, "values": {"unscreened_plasma_energy_of_free_electrons_eV": 3.85, "least_unscreened_plasma_energy_over_polarisations_eV": 3.7, "polarisation_of_plasmon_and_onset": "along c", "lowest_plasmon_eV": 22.17, "interband_onset_eV": null, "reflectance_percent": {"450 nm": 55, "550 nm": 53, "633 nm": 52, "650 nm": 51}, "permittivity_at_633_nm": {"ε1": 15, "ε2": 25}, "interband_ε2": {"0.5 eV": 65, "0.75 eV": 41, "1 eV": 23, "1.25 eV": 21, "1.5 eV": 14, "2 eV": 25, "3 eV": 20, "5 eV": 13}, "colour_CIELAB": {"L*": 78, "a*": 1, "b*": -2, "C*": 2}, "sunlight_absorbed_by_an_opaque_piece_percent": 46, "daylight_through_a_10_nm_film_percent": 18, "width_of_hyperbolic_range_eV": 0.0, "absorption_of_a_small_sphere_in_water_um2_per_um3": {"400 to 700 nm": 9.6, "700 to 1350 nm": 5.7}, "mean_interband_ε2_from_800_to_2500_nm": 30}, "ground_state": {"method": "r²SCAN", "program": "dft", "energy_above_hull_meV_per_atom": 65, "magnetic_order": "none"}, "notes_on_the_results": {"notes": ["The free electrons' plasma energy is 3.85 eV (3.7 across c and 4.1 along c). The plasmon is given for light polarised along c, where the crystal conducts best. That polarisation's ε₁ first rises through zero at 0.57 eV, but with an ε₂ of 37 that is too damped to count as a plasmon. The lowest zero that is sharp, or has little loss, is the plasmon at 22.17 eV.", "Up to 8 eV, the mean ε₂ of the transitions between bands has local peaks of 26 at 2.1 eV and 14 at 5.4 eV. For light polarised along c, the ε₂ of the transitions between bands is already over 1 at 0.3 eV, the lowest energy that is looked at, so no onset is given. A clear window, in which it stays under 1 just above the plasmon, is looked for only where the plasmon lies under 5 eV.", "At 633 nm, depending on the polarisation, it reflects 54% across c and 48% along c, a contrast of 5 points by the unrounded values.", "Between 0.5 and 5 eV, a small sphere of it in water absorbs with its most prominent peak at 1.36 eV, where its cross-section for each volume is 7.3 μm² per μm³ and ε is 4.1 + 14i for the polarisation that absorbs most. By 5 eV that cross-section has risen further, to 37. The sphere's plasmon needs ε₁ near −3.5 and a small ε₂.", "From 4.11 eV to 5.28 eV, ε₁ is negative for one polarisation and positive for another, and that is the widest of several such stretches. But to count as hyperbolic it has to be larger in size than ε₂ in both, and no such range is 0.05 eV wide. Within that stretch it comes nearest at 4.74 eV, where ε is 4.2 + 12i across c and −3.3 + 9.3i along c."]}, "run_times": {"this_property": ["r²SCAN single point with independent-particle optics (6 atoms, 800 k-points, 122 bands, k·p interpolation between the k-points): 84 s on 4 vCPUs (AMD EPYC)."]}}